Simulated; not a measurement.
{"formula": "La3Y4S8", "space_group": "C2/m", "property": "surface energy and work function", "of": {"face": "(1 1 0)", "terminations": ["half a plane of La2Y, with 4 S at 1.72 Å beneath it as cut", "half a plane of La2Y, with 4 S at 1.72 Å beneath it as cut"]}, "method": {"name": "r²SCAN on a slab", "program": "dft", "known_error": "In our r²SCAN tests, work functions were 0.2 eV too low on average and up to 0.7 (37 faces of 16 crystals), and five elements' mean surface energies within 21% of measurement; compounds' are untested."}, "notes": ["The surface stress is rough: in our test on one face of a metal, it went from 0.8 to 1.9 N/m with the mesh and the thickness.", "The cut leaves half of one plane on each side, and a face that ends in a whole plane can have very different values.", "The cut breaks 10.7 La–S (2.85 to 2.93 Å) and 5.4 Y–S (2.85 Å) bonds per nm², for the two new faces together.", "The slab's two sides end in the same planes, but their atoms may lie differently, so its energy and stress are their means, and any pair of numbers has one for each.", "The slab is bare and stoichiometric. A learned potential (PET-OMat) chose its cut and starting positions, from which r²SCAN relaxed it, with its middle held. A reconstruction may have been missed, and no other thickness was tried."], "structure": {"cell": {"a": 11.382, "b": 11.391, "c": 7.998, "beta": 134.56}, "sites": [["La", "2a", 0, 0, 0], ["La", "4e", 0.25, 0.25, 0], ["Y", "2b", 0, 0.5, 0], ["Y", "2d", 0, 0.5, 0.5], ["Y", "4f", 0.25, 0.25, 0.5], ["S", "4g", 0, 0.2568, 0], ["S", "4h", 0, 0.2569, 0.5], ["S", "4i", 0.2618, 0, 0.5125], ["S", "4i", 0.2652, 0, 0.0164]], "relaxed_in": "r²SCAN", "starting_structure": "a calculated one from the Alexandria database", "slab": {"atoms": 60, "thickness_A": 13.2, "surface_cell": {"a": 8.05, "b": 13.89, "gamma": 89.5}}}, "values": {"mean_surface_energy_J_per_m2": 1.07, "work_function_eV": [2.57, 2.44], "mean_tensile_surface_stress_averaged_over_directions_N_per_m": 0.3, "outer_atoms_move_out_from_slab_middle_A": [{"Y": -0.39, "La": -0.28}, {"Y": -0.38, "La": -0.16}]}, "ground_state": {"method": "r²SCAN", "program": "dft", "energy_above_hull_meV_per_atom": 41, "magnetic_order": "none"}, "notes_on_the_results": {"notes": ["Another cut of this face gives 1.14 J/m², as the mean of its two sides."]}, "run_times": {"this_property": ["The learned potential PET-OMat, first guess at the structure, which DFT may not use (15 atoms): 7 s on 4 vCPUs (Intel Xeon).", "The learned potential PET-OMat, screening and relaxations of candidate slabs, 3 runs (at most 112 atoms): from 31 s (1 face) to 3.6 min (12 faces) on 16 vCPUs, summing to 5.4 min.", "r²SCAN relaxation in a fixed cell, 4 runs (cell with vacuum): from 71 s (30 atoms, 25 k-points, 5 steps) to 5.3 min (60 atoms, 15 k-points, 4 steps) on 16 vCPUs (Intel Xeon), summing to 10 min.", "r²SCAN single point, 8 runs: from 30 s (15 atoms, 490 k-points) to 4.1 min (60 atoms, 28 k-points, cell with vacuum) on 16 vCPUs, summing to 14 min.", "Together these used 8.0 vCPU-hours.", "These runs were for 4 cuts of its faces together."]}}